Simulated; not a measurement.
{"formula": "MgB7", "space_group": "Imma", "property": "point defect", "of": {"defect": "Mg vacancy", "site": ["Mg", "4e", 0, 0.25, 0.6347]}, "method": {"name": "HSE06 supercell at one k-point, with the atoms held where r²SCAN left them after a search in PBEsol, and corrected for its size", "program": "VASP 6.6.1, with our DFT code for the band gap and the permittivities, and pydefect 0.10.1 for the correction", "known_error": "This sort of defect wasn't checked systematically, but donors' levels deeper than 0.1 eV were 0.3 eV from measured ones on average, and anion vacancies' 0.5 eV."}, "notes": ["Charges from +2 to −2 were calculated, in a supercell of 128 atoms whose images lie 10.1 Å apart. There, at one mean-value k-point, away from Γ, VASP relaxed twelve defect structures with PBEsol, and then, with r²SCAN, the best at each charge that the defect held. A relaxation stops, often at its first step in the second functional, once it is predicted to gain under 4 meV more in the first or 8 meV in the second, and that gain is counted. One that runs out of steps may have up to 50 meV left. The size correction (after Kumagai and Oba) uses a static permittivity of 12 to 63 by axis. Of two sites it is on the one that is lowest at a charge of 0, by 0.09 eV in PBEsol. Its other charges were started only there, and on another site its levels may differ.", "The remaining notes are on the crystal's structure and ground state.", "The gap in r²SCAN is typically 20 to 30% too narrow, by our tests."], "structure": {"cell": {"a": 5.957, "b": 10.437, "c": 8.1}, "sites": [["Mg", "4c", 0.25, 0.25, 0.25], ["Mg", "4e", 0, 0.25, 0.6347], ["B", "8h", 0, 0.0825, 0.1761], ["B", "8h", 0, 0.1411, 0.3843], ["B", "8h", 0, 0.1662, 0.9755], ["B", "16j", 0.1557, 0.0637, 0.8368], ["B", "16j", 0.2468, 0.078, 0.0447]], "relaxed_in": "r²SCAN", "starting_structure": "a measured one from the Crystallography Open Database"}, "values": {"host_band_gap_eV": 2.16, "stable_charges": [0, -1, -2], "transition_levels": [{"charges": "0/-1", "above_valence_band_eV": 0.67, "below_conduction_band_eV": 1.49}, {"charges": "-1/-2", "above_valence_band_eV": 0.92, "below_conduction_band_eV": 1.23}]}, "ground_state": {"method": "r²SCAN", "program": "our DFT code", "energy_above_hull_meV_per_atom": 0, "magnetic_order": "none"}, "notes_on_the_results": {"notes": ["VASP then ran HSE06 on three of the defect's structures and on the perfect cell, with the atoms held. Those are the states that were stable in r²SCAN or might become so, and the hybrid hasn't tested any other charge. The valence-band top is the perfect cell's highest level, moved by r²SCAN's step from its k-point to the true top, and the gap of 2.2 eV is HSE06's by our DFT code.", "As the Fermi level rises through the gap, the defect's charge goes from 0 to −1, then −2. (0/−1) lies 0.67 eV above the valence-band top and 1.49 eV below the conduction-band bottom. (−1/−2) lies 0.92 eV above the valence-band top and 1.23 eV below the conduction-band bottom. No positive state was found to be stable in the gap.", "Counting from the valence-band top, the study from r²SCAN's energies, in the same gap, has (0/−1) at 0.70 eV; (−1/−2) at 1.07 eV.", "At a charge of 0, its 14 nearest B (at first 2.33 to 2.84 Å away) move by up to 0.3 Å outwards. At a charge of −1, with one unpaired electron and 54% of the atoms' spin on two B, its 14 nearest B (at first 2.33 to 2.84 Å away) move about 0.05 Å outwards. At a charge of −2, its 14 nearest B (at first 2.33 to 2.84 Å away) move by under 0.05 Å on average."]}, "run_times": {"this_property": ["Our DFT code, r²SCAN single point (32 atoms, 45 k-points): 5 s on 4 vCPUs (AMD EPYC).", "Our DFT code, HSE06 single point with band energies (32 atoms, 45 k-points, bands at 7 k-points): 78 s on 16 vCPUs (AMD EPYC).", "Our DFT code, r²SCAN single point with band energies (32 atoms, 75 k-points, bands at 4 k-points): 11 s on 4 vCPUs (Intel Xeon).", "Our DFT code, r²SCAN DFPT Γ-point phonons, permittivity and Born charges with their ground state (32 atoms, 72 k-points, further k-points of its own for the field's response): 1.8 min on 16 vCPUs (AMD EPYC).", "Our DFT code, r²SCAN DFPT Γ-point phonons with their ground state (32 atoms, 256 k-points): 62 s on 16 vCPUs (AMD EPYC).", "pydefect, finite-size charge corrections, 13 runs: 2 to 3 s each on 4 vCPUs (AMD EPYC), summing to 32 s.", "Its runs, timed or not, include those on the perfect crystal, and the semilocal search for the defect's structures."]}}